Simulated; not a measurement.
{"material": "amorphous SiO₂/largely crystalline HfO₂ with an oxide layer of C", "family": "dipole layers between amorphous silica and largely crystalline hafnia", "design": {"dopant": "C", "codopant": null, "share": 50}, "added_cations_1e14_per_cm2": {"C": 7.26}, "method": "Learned potentials made this structure. NEP89 quenched the two films, and PET-MAD relaxed them, and then, with every mass set to 25 u, melted the middle of the stack at 5000 K, held it at 3200 K for 4.5 ps, cooled it to 1400 K in 9 ps and then to 100 K, and relaxed it. r²SCAN at 500 eV (PAW, Γ point, dipole correction) then relaxed it for up to 12 steps, towards 0.12 eV/Å. Atoms tagged 0 stayed where the potentials put them, and those tagged 2 moved as one body. The undoped stacks' and crystalline oxides' values were calculated beforehand in the DFT code, with the same PAW files. A threshold shift is the vacuum step of a blank, which is the same stack with a layer of HfO₂, less this stack's. In trials with C alone, no chain of bonds joined the silica to the hafnia in 12 of 16 cells. The shift of such a cell is that of two separate faces with the oxide between them, and not of a bonded gate stack. About half of the carbon was free CO₂.", "check_against_measurements": "This method missed its check: for six elements, differences between mean shifts were 0.32 V off, where 0.25 was allowed and predicting no change gives 0.44. That supports a large change's direction, and not its size. The other quantities are unchecked. No measured shift was compared for C.", "limits": "There is no silicon channel, gate metal or fixed charge, and the layer was put at the interface by hand. The potentials have no explicit long-range electrostatics. PET-MAD's energies favour large dipoles more than r²SCAN's do, so it probably exaggerates differences between layers. The slab's free faces can set its gap. The melt's height is fixed by an assumed volume for each oxide, which the added thickness mostly repeats.", "note": "This is one small glass. Its step scatters from glass to glass by 0.6 to 1.2 V, depending on the layer, so only the mean of many is a prediction. A state's shares are as the DFT code divides it among the atoms, and another division would give other shares.", "zero_of_the_shifts": "The blank only adds HfO₂ to HfO₂, which should shift nothing, yet its vacuum step lies 0.26 ± 0.05 V from that of the stack with no layer, for an unknown cause. So the zero of these shifts is unsure by about that much, and those from the blank were mostly more negative than the measured ones.", "r2SCAN": {"vacuum_step_hafnia_less_silica_eV": -0.081, "slab_gap_eV": 3.827, "highest_filled_state_shares": {"O": 0.96, "Si": 0.0, "Hf": 0.04, "C": 0.0}, "lowest_empty_state_shares": {"O": 0.42, "Si": 0.02, "Hf": 0.5, "C": 0.06}, "threshold_shift_V": -1.333, "largest_force_left_eV_per_angstrom": 3.468, "dopants": {"C": {"effective_coordination_number": 2.28, "oxygen_bond_angstrom": 1.195, "share_of_its_oxygens_on_Si": 0.16, "share_of_its_oxygens_on_Hf": 0.32}}, "Si_O_Si_bridges": 43, "oxygens_on_one_Si": 9, "O_O_bonds": 0}, "structure_from_the_learned_potentials": {"cell_angstrom": [10.5, 10.5, 30.0], "elements": "O O O O O Si Si O Si Si Si O Si Si O O O Si O Si Si O O Si Si Si O O O O O Si O O O O O O O O Si O O O Si O O O O O O O O Si O O O Si Si O Si Si Si O Si O Si O O O O O Hf O O O Hf O Hf O O O O O O O Hf O O O Hf Hf O O O O Hf O O O O O O Hf Hf O Hf O Hf O O Hf O O Hf Hf O O Hf O Hf O Hf O Hf O Hf O O Hf O Hf O O Hf O O O O O O O Hf Hf C O O C O O O O O O C C C O O O O O C O O O C C", "tags": "101011000000111100101101001100010011001110100001010111001011010010110110211222221212112212212221212111111112222111222112211211122212121221211211111111111111111111111111", "positions_angstrom": [[9.713, 6.982, 9.742], [6.463, 9.793, 5.085], [9.318, 6.232, 12.232], [7.145, 3.904, 5.466], [7.422, 2.629, 12.212], [9.275, 0.737, 8.805], [5.062, 9.721, 5.923], [4.737, 3.018, 6.009], [2.286, 0.317, 6.002], [1.471, 7.931, 7.271], [6.609, 5.971, 8.358], [3.157, 4.156, 7.739], [3.755, 0.974, 16.518], [9.821, 5.73, 10.791], [1.245, 8.221, 8.906], [10.271, 0.964, 14.328], [5.326, 6.929, 7.983], [5.747, 4.28, 6.2], [1.607, 1.12, 13.014], [3.699, 2.698, 7.199], [10.445, 8.444, 9.879], [4.932, 2.529, 10.967], [3.79, 0.089, 5.366], [6.199, 1.884, 11.729], [8.681, 3.822, 6.034], [6.807, 9.943, 8.352], [9.72, 9.82, 9.433], [5.208, 8.576, 18.707], [4.597, 8.189, 5.813], [6.177, 4.528, 7.751], [0.676, 4.201, 8.378], [3.896, 1.842, 9.901], [8.748, 3.639, 7.653], [8.982, 10.395, 5.146], [3.278, 0.736, 15.0], [6.669, 6.366, 9.975], [1.889, 9.407, 6.714], [8.011, 6.479, 7.637], [9.808, 2.077, 9.542], [7.625, 0.786, 8.809], [2.177, 4.101, 9.028], [4.516, 2.015, 8.418], [5.898, 0.306, 11.911], [9.978, 0.842, 7.362], [9.97, 1.032, 5.746], [5.452, 10.163, 7.462], [8.366, 7.775, 5.323], [2.5, 2.712, 9.863], [2.732, 6.909, 7.019], [10.34, 8.589, 11.528], [0.962, 0.732, 5.138], [3.579, 9.884, 12.759], [3.838, 0.25, 10.303], [2.533, 10.492, 13.79], [9.45, 2.54, 5.387], [2.49, 1.681, 6.876], [7.615, 8.097, 11.802], [7.912, 9.303, 5.664], [6.486, 7.848, 10.676], [6.684, 8.993, 9.581], [9.066, 6.73, 6.378], [9.115, 7.845, 12.378], [4.341, 6.862, 6.674], [4.889, 5.607, 5.769], [4.574, 9.9, 11.512], [9.337, 5.275, 5.696], [9.734, 3.578, 8.922], [5.043, 8.355, 11.278], [0.046, 7.358, 6.708], [0.863, 5.171, 10.99], [9.087, 4.497, 10.086], [7.828, 9.237, 7.298], [9.563, 9.424, 23.375], [10.414, 9.302, 16.831], [1.504, 5.897, 21.118], [0.176, 0.674, 23.096], [6.895, 7.674, 24.466], [5.743, 2.424, 24.905], [4.304, 2.422, 23.386], [2.935, 9.416, 24.848], [6.904, 9.066, 21.105], [0.491, 5.924, 24.911], [8.325, 9.182, 18.9], [5.744, 5.927, 24.905], [4.384, 9.494, 21.23], [9.938, 2.632, 21.062], [6.896, 4.175, 24.471], [2.934, 5.919, 24.859], [1.637, 9.603, 19.869], [0.177, 4.172, 23.099], [9.561, 2.424, 23.378], [1.135, 7.962, 20.991], [2.898, 0.672, 22.9], [5.424, 4.172, 23.09], [2.935, 2.415, 24.864], [3.166, 1.627, 19.956], [9.562, 5.924, 23.374], [4.14, 3.609, 19.646], [0.492, 2.422, 24.915], [8.04, 1.088, 17.725], [2.851, 0.171, 17.669], [7.582, 1.68, 20.442], [9.187, 8.362, 13.894], [8.882, 2.278, 19.156], [10.321, 9.576, 14.924], [3.097, 7.479, 19.691], [8.486, 7.765, 20.552], [5.425, 7.67, 23.08], [4.306, 5.92, 23.385], [2.901, 7.66, 22.9], [8.182, 2.428, 24.843], [5.407, 7.664, 20.566], [9.391, 4.165, 18.973], [4.513, 5.926, 21.247], [1.644, 7.67, 24.485], [1.642, 4.169, 24.491], [8.151, 4.174, 22.886], [10.449, 7.646, 19.396], [3.04, 5.494, 20.036], [8.151, 0.678, 22.886], [6.892, 0.675, 24.469], [9.455, 6.08, 21.282], [1.946, 2.248, 18.442], [8.183, 9.425, 24.836], [10.285, 9.615, 18.723], [1.624, 4.029, 19.295], [6.333, 0.474, 21.175], [2.899, 4.162, 22.907], [0.493, 9.422, 24.912], [4.308, 9.42, 23.377], [6.952, 6.684, 19.962], [1.644, 0.67, 24.487], [0.187, 1.266, 18.619], [0.179, 7.675, 23.091], [10.45, 4.455, 20.582], [5.744, 9.424, 24.899], [8.183, 5.928, 24.838], [9.917, 9.183, 21.274], [8.153, 7.672, 22.884], [5.451, 0.476, 19.333], [6.999, 5.695, 14.1], [5.422, 0.674, 23.084], [6.665, 10.236, 17.936], [3.631, 9.714, 19.335], [0.492, 1.749, 13.505], [9.12, 3.396, 15.919], [2.358, 6.736, 11.664], [6.042, 5.184, 13.687], [9.088, 6.38, 16.55], [6.91, 8.69, 16.174], [5.078, 7.745, 15.117], [0.844, 5.863, 16.427], [4.858, 2.228, 21.232], [0.211, 2.863, 13.214], [8.096, 3.05, 15.497], [4.085, 2.52, 20.274], [10.21, 6.105, 16.492], [3.212, 2.474, 16.945], [5.279, 0.486, 16.645], [6.813, 3.525, 18.464], [2.745, 5.396, 9.9], [5.066, 4.701, 13.295], [2.026, 5.863, 10.93], [7.044, 2.734, 15.134], [6.113, 5.374, 17.264], [1.629, 9.292, 14.369], [6.485, 4.466, 17.871], [5.99, 8.204, 15.633]]}, "structure_after_r2SCAN": {"cell_angstrom": [10.5, 10.5, 30.0], "elements": "O O O O O Si Si O Si Si Si O Si Si O O O Si O Si Si O O Si Si Si O O O O O Si O O O O O O O O Si O O O Si O O O O O O O O Si O O O Si Si O Si Si Si O Si O Si O O O O O Hf O O O Hf O Hf O O O O O O O Hf O O O Hf Hf O O O O Hf O O O O O O Hf Hf O Hf O Hf O O Hf O O Hf Hf O O Hf O Hf O Hf O Hf O Hf O O Hf O Hf O O Hf O O O O O O O Hf Hf C O O C O O O O O O C C C O O O O O C O O O C C", "tags": "101011000000111100101101001100010011001110100001010111001011010010110110211222221212112212212221212111111112222111222112211211122212121221211211111111111111111111111111", "positions_angstrom": [[9.71, 6.973, 9.742], [6.463, 9.793, 5.085], [9.289, 6.222, 12.238], [7.145, 3.904, 5.466], [7.433, 2.537, 12.214], [9.273, 0.738, 8.807], [5.062, 9.721, 5.923], [4.737, 3.018, 6.009], [2.286, 0.317, 6.002], [1.471, 7.931, 7.271], [6.609, 5.971, 8.358], [3.157, 4.156, 7.739], [3.592, 0.973, 16.616], [9.788, 5.729, 10.798], [1.214, 8.234, 8.895], [10.403, 0.802, 14.457], [5.326, 6.929, 7.983], [5.747, 4.28, 6.2], [1.614, 0.909, 13.0], [3.699, 2.698, 7.199], [10.419, 8.445, 9.896], [4.949, 2.485, 10.961], [3.79, 0.089, 5.366], [6.182, 1.817, 11.763], [8.681, 3.822, 6.034], [6.807, 9.943, 8.352], [9.72, 9.827, 9.428], [5.11, 8.781, 18.847], [4.597, 8.189, 5.813], [6.177, 4.528, 7.751], [0.676, 4.201, 8.378], [3.889, 1.832, 9.906], [8.748, 3.639, 7.653], [8.982, 10.395, 5.146], [3.156, 0.613, 15.085], [6.662, 6.353, 9.967], [1.889, 9.407, 6.714], [8.011, 6.479, 7.637], [9.819, 2.076, 9.534], [7.623, 0.793, 8.791], [2.175, 4.103, 9.023], [4.516, 2.015, 8.418], [5.867, 0.242, 11.89], [9.978, 0.842, 7.362], [9.97, 1.032, 5.746], [5.452, 10.163, 7.462], [8.366, 7.775, 5.323], [2.513, 2.735, 9.871], [2.732, 6.909, 7.019], [10.226, 8.604, 11.54], [0.962, 0.732, 5.138], [3.602, 9.788, 12.812], [3.775, 0.25, 10.332], [2.527, 10.31, 13.863], [9.45, 2.54, 5.387], [2.49, 1.681, 6.876], [7.532, 8.049, 11.838], [7.912, 9.303, 5.664], [6.45, 7.834, 10.664], [6.724, 8.987, 9.58], [9.066, 6.73, 6.378], [9.039, 7.829, 12.407], [4.341, 6.862, 6.674], [4.889, 5.607, 5.769], [4.524, 9.859, 11.515], [9.337, 5.275, 5.696], [9.732, 3.575, 8.923], [4.978, 8.33, 11.182], [0.046, 7.358, 6.708], [0.856, 5.213, 10.959], [9.083, 4.484, 10.091], [7.828, 9.237, 7.298], [9.303, 9.581, 23.522], [10.316, 9.284, 16.919], [1.384, 6.032, 21.112], [-0.084, 0.831, 23.243], [6.635, 7.83, 24.613], [5.483, 2.581, 25.052], [4.044, 2.579, 23.533], [2.675, 9.572, 24.995], [6.714, 9.281, 21.19], [0.231, 6.081, 25.058], [8.172, 9.234, 18.972], [5.484, 6.084, 25.052], [4.158, 9.644, 21.367], [9.818, 2.735, 21.293], [6.636, 4.331, 24.618], [2.674, 6.075, 25.006], [1.459, 9.59, 20.016], [-0.083, 4.329, 23.246], [9.301, 2.581, 23.525], [0.864, 8.039, 21.172], [2.638, 0.829, 23.047], [5.164, 4.329, 23.236], [2.675, 2.571, 25.011], [2.894, 1.72, 19.919], [9.302, 6.081, 23.521], [3.9, 3.706, 19.784], [0.232, 2.578, 25.062], [7.837, 1.263, 18.097], [2.662, 0.187, 17.735], [7.22, 2.068, 20.756], [9.103, 8.308, 13.929], [8.716, 2.33, 19.575], [10.33, 9.419, 15.019], [3.112, 7.602, 19.685], [8.258, 7.922, 20.676], [5.165, 7.827, 23.227], [4.046, 6.077, 23.532], [2.641, 7.817, 23.047], [7.922, 2.584, 24.99], [5.185, 7.81, 20.724], [9.134, 4.205, 19.236], [4.236, 6.077, 21.384], [1.384, 7.826, 24.632], [1.382, 4.326, 24.638], [7.891, 4.331, 23.033], [10.221, 7.732, 19.532], [2.925, 5.636, 20.012], [7.891, 0.835, 23.033], [6.632, 0.831, 24.616], [9.336, 6.256, 21.42], [1.642, 2.369, 18.393], [7.923, 9.581, 24.983], [10.132, 9.674, 18.839], [1.404, 4.096, 19.376], [6.068, 0.676, 21.336], [2.639, 4.318, 23.054], [0.233, 9.578, 25.059], [4.048, 9.577, 23.524], [6.73, 6.807, 20.16], [1.384, 0.827, 24.634], [0.019, 1.262, 18.905], [-0.081, 7.831, 23.238], [10.313, 4.584, 20.771], [5.484, 9.581, 25.046], [7.923, 6.085, 24.985], [9.697, 9.316, 21.406], [7.894, 7.829, 23.031], [5.271, 0.663, 19.467], [6.816, 4.736, 14.352], [5.162, 0.831, 23.231], [6.472, 10.362, 18.117], [3.434, 9.836, 19.46], [0.547, 1.542, 13.527], [10.768, 2.96, 16.7], [2.202, 6.97, 11.403], [5.969, 4.016, 14.159], [8.654, 6.224, 17.132], [6.961, 8.841, 16.251], [5.378, 7.851, 14.854], [0.438, 6.056, 17.219], [4.452, 2.286, 21.383], [0.221, 2.65, 13.226], [9.768, 2.771, 16.131], [3.766, 2.597, 20.365], [9.795, 6.145, 17.194], [3.049, 2.482, 16.97], [5.133, 0.532, 16.738], [6.235, 3.846, 18.307], [2.721, 5.44, 9.851], [5.08, 3.322, 13.981], [1.957, 5.981, 10.799], [8.789, 2.631, 15.565], [4.695, 5.536, 17.986], [1.617, 9.099, 14.414], [5.478, 4.693, 18.156], [6.155, 8.344, 15.553]]}, "run_times": ["melt and quench of 2 cells with the learned potential PET-MAD, 64 runs (168 atoms): 2,936 to 5,599 s each on 4 vCPUs (AMD EPYC).", "r²SCAN relaxation, 125 runs (168 atoms): 223 to 1,000 s each on 16 vCPUs (AMD EPYC, Intel Xeon).", "HSE06 single point, 3 runs (168 atoms): 396 to 629 s each on 16 vCPUs (AMD EPYC).", "r²SCAN relaxation (168 atoms): 431 s on 16 vCPUs (AMD EPYC)."]}